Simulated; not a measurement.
{"formula": "Mn4Ga2CN", "space_group": "P-3m1", "property": "magnetic moments under pressure", "method": {"name": "r²SCAN, from cells of slightly less and more volume with the shape and atoms relaxed, at 0 K", "program": "dft", "known_error": "In our tests of r²SCAN on three strongly magnetic metals, the net moment's fall with pressure was within 12% of the measured one in two of them, but three times too small in YFe₂, and in 29 crystals whose d ln m/d ln V was 1 or more, another meta-GGA found no magnetic order in half, and typically differed by a factor of two in the rest."}, "notes": ["r²SCAN can give V, Cr or Mn moments that are too large, or that the real metal lacks, and may then make it far too soft. In one test, on ten metals in which a third or more of the atoms were of those elements and had at least 1 μB, three bulk moduli were 24 to 43% below the measured ones, and the rest within 18%.", "The remaining notes are on the crystal's structure and ground state.", "r²SCAN can give a metal moments that are too large, or that the real one lacks, and can choose the wrong order.", "r²SCAN's large moments on Mn made several metals' volumes over 5% too large in our tests."], "values": {"log_moment_slope_with_log_volume": 0.98, "hydrostatic_bulk_modulus_GPa": 123}, "structure": {"cell": {"a": 2.954, "c": 12.454}, "sites": [["Mn", "2d", "1/3", "2/3", 0.0839], ["Mn", "2d", "1/3", "2/3", 0.4125], ["Ga", "2d", "1/3", "2/3", 0.7523], ["C", "1a", 0, 0, 0], ["N", "1b", 0, 0, 0.5]], "relaxed_in": "r²SCAN", "starting_structure": "a calculated one from the Open Quantum Materials Database"}, "ground_state": {"method": "r²SCAN", "program": "dft", "energy_above_hull_meV_per_atom": 41, "magnetic_order": "antiferromagnetic"}, "notes_on_the_results": {"notes": ["With 2% less and more volume (steps of 0.02 in ln V), and the shape and atoms relaxed, in the same magnetic order, the pressure changes by +2.56 and −2.36 GPa, which is a bulk modulus of 123 GPa. Each 1% of volume changes a by 0.34% and c by 0.31%.", "The integral of the spin density's size, which is 1.68 μB per atom, changes by −2.02% when squeezed and by +1.90% when stretched, so d ln m/d ln V is 0.98."]}, "run_times": {"this_property": ["r²SCAN relaxation in a fixed cell, 5 runs (16 atoms, 578 k-points, spin-polarised): from 26 s to 63 s (both of those: 3 steps) on 16 vCPUs (Intel Xeon), summing to 3.7 min."]}}